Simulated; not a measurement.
{"formula": "MnAl2(PO4)2F2·5H2O", "space_group": "P-1", "property": "relaxed structure and formation energy", "method": {"name": "r²SCAN+U (U = 1.7 eV on Mn)", "program": "dft", "known_error": "On oxides and halides with a U in our tests, it missed measured formation enthalpies by 0.03 eV per atom and volumes by 1% on average. Its competing phases and elements may have used any of our builds. Put on one zero, their energies agreed within 0.13 meV per atom in nine of ten, but about one magnetic run in fifty ended in another state."}, "notes": ["A learned potential took the relaxation's first steps, and DFT finished it. No distortion of lower symmetry was looked for, except any that an order of spins or orbitals brings, so the crystal may be unstable against one.", "The hull is built from a list of measured and predicted phases of these elements, in the same method. Most of those were relaxed by a learned potential and then loosely by DFT, which in a few left the potential's cell as it was.", "The energies of the metals with a U, and of O₂, F₂ and Cl₂, each have a shift that is fitted to measured formation enthalpies.", "In our tests on fluorides of Cr and Co, the method favoured the metal's higher valence by about 0.2 eV per metal atom, which bears on the energy above the hull.", "The formation energy leaves out zero-point energy, which matters with so much hydrogen.", "A label such as Al1 counts that element's sites, in the structure's order.", "Our list of phases has no other structure of this formula, so none was compared.", "In our tests on oxides of divalent Mn or Ni, the gap in r²SCAN with a U was mostly too narrow, by up to 1.8 eV.", "r²SCAN+U can choose the wrong magnetic order, or give one to a crystal that really has none."], "caution": "Some of these results are doubtful; see the notes after them.", "structure": {"cell": {"a": 6.052, "b": 9.697, "c": 9.849, "alpha": 97.16, "beta": 99.47, "gamma": 93.12}, "sites": [["Mn", "2i", 0.1503, 0.5934, 0.4113], ["Al", "1a", 0, 0, 0], ["Al", "1e", 0.5, 0.5, 0], ["Al", "2i", 0.3158, 0.2828, 0.2064], ["H", "2i", 0.0118, 0.1517, 0.809], ["H", "2i", 0.0142, 0.1954, 0.4261], ["H", "2i", 0.11, 0.3708, 0.8235], ["H", "2i", 0.1289, 0.6424, 0.1312], ["H", "2i", 0.2127, 0.0554, 0.8028], ["H", "2i", 0.2258, 0.7797, 0.6379], ["H", "2i", 0.389, 0.0854, 0.3376], ["H", "2i", 0.4055, 0.2226, 0.4539], ["H", "2i", 0.4148, 0.9089, 0.1589], ["H", "2i", 0.5005, 0.1534, 0.7054], ["P", "2i", 0.2069, 0.7295, 0.892], ["P", "2i", 0.4168, 0.4348, 0.6681], ["O", "2i", 0.018, 0.3114, 0.2041], ["O", "2i", 0.0465, 0.6684, 0.2082], ["O", "2i", 0.061, 0.0598, 0.8269], ["O", "2i", 0.1308, 0.7871, 0.5482], ["O", "2i", 0.1943, 0.4679, 0.5834], ["O", "2i", 0.1984, 0.8669, 0.9872], ["O", "2i", 0.2697, 0.6205, 0.9896], ["O", "2i", 0.3273, 0.1756, 0.3599], ["O", "2i", 0.3849, 0.4191, 0.8164], ["O", "2i", 0.3825, 0.7459, 0.7976], ["O", "2i", 0.3944, 0.4486, 0.3289], ["O", "2i", 0.4868, 0.0699, 0.7508], ["O", "2i", 0.4918, 0.6975, 0.3986], ["F", "2i", 0.2356, 0.1171, 0.0947], ["F", "2i", 0.3108, 0.3737, 0.0545]], "relaxed_in": "r²SCAN+U (U = 1.7 eV on Mn)", "before_relaxation": {"source": "a calculated one from the Alexandria database", "space_group": "P-1", "cell": {"a": 6.094, "b": 9.828, "c": 9.939, "alpha": 97.16, "beta": 99.32, "gamma": 92.83}, "sites": [["Mn", "2i", 0.1491, 0.5972, 0.4122], ["Al", "1a", 0, 0, 0], ["Al", "1e", 0.5, 0.5, 0], ["Al", "2i", 0.3157, 0.2831, 0.2061], ["H", "2i", 0.0149, 0.1529, 0.8099], ["H", "2i", 0.0174, 0.1924, 0.4243], ["H", "2i", 0.1146, 0.3677, 0.8204], ["H", "2i", 0.1259, 0.6458, 0.1325], ["H", "2i", 0.2161, 0.0551, 0.802], ["H", "2i", 0.2222, 0.7791, 0.6412], ["H", "2i", 0.3905, 0.0872, 0.3392], ["H", "2i", 0.4056, 0.2251, 0.4557], ["H", "2i", 0.4152, 0.9105, 0.1627], ["H", "2i", 0.4978, 0.1521, 0.7016], ["P", "2i", 0.2075, 0.7301, 0.894], ["P", "2i", 0.4167, 0.4359, 0.6686], ["O", "2i", 0.017, 0.3109, 0.2013], ["O", "2i", 0.0426, 0.6729, 0.2096], ["O", "2i", 0.0643, 0.0605, 0.8276], ["O", "2i", 0.1286, 0.788, 0.551], ["O", "2i", 0.1954, 0.4699, 0.5833], ["O", "2i", 0.1998, 0.8673, 0.9887], ["O", "2i", 0.2711, 0.6225, 0.9927], ["O", "2i", 0.3279, 0.1775, 0.3613], ["O", "2i", 0.3808, 0.4207, 0.8164], ["O", "2i", 0.3817, 0.7456, 0.7981], ["O", "2i", 0.392, 0.4498, 0.3273], ["O", "2i", 0.4852, 0.0685, 0.7473], ["O", "2i", 0.4928, 0.6971, 0.3978], ["F", "2i", 0.2364, 0.1166, 0.0958], ["F", "2i", 0.3111, 0.3744, 0.0542]]}}, "values": {"formation_energy_eV_per_atom": -2.054, "energy_above_hull_meV_per_atom": 0, "band_gap_eV": 4.49, "gap_is_direct": true, "least_direct_gap_eV": 4.49, "density_g_per_cm3": 2.51, "volume_Å3_per_atom": 9.4, "magnetic_order": "ferromagnetic", "kind_of_order_is_decided_in_this_method": false, "net_moment_μB_per_formula_unit": 5.0, "dimensions_of_bonding": 3, "is_polar": false, "nearest_neighbours_Å": {"H–O": 0.97, "P–O": 1.53, "Al–F": 1.82, "Al–O": 1.82, "Mn–O": 2.15}, "neighbours": {"Mn": "6 O at 2.15 to 2.28 Å", "Al1 and Al2": "4 O at 1.82 to 1.95 Å and 2 F at 1.82 Å", "Al3": "2 F at 1.82 and 1.83 Å and 4 O (1 at 1.84, 2 at 1.87 and 1 at 1.93 Å) [AlF₂O₄ octahedron, angles 86 to 93°]", "H1, H5, H6, H7, H9 and H10": "1 O at 0.98 to 0.99 Å, facing 1 O at 1.78 to 1.94 Å (O–H···O 165 to 175°)", "H2": "1 O at 0.97 Å, facing 1 O at 2.11 Å (O–H···O 174°)", "H3, H4 and H8": "1 O at 0.99 to 1.01 Å, facing 1 O at 1.57 to 1.75 Å (O–H···O 159 to 175°)", "P1 and P2": "4 O at 1.53 to 1.56 Å", "O1, O6, O7, O9 and O10": "1 P at 1.53 to 1.54 Å and 1 Al at 1.82 to 1.88 Å (P–O–Al 131 to 140°)", "O2 and O4": "2 H at 0.97 to 0.99 Å (103 to 107° apart) and 1 Mn at 2.19 to 2.22 Å", "O3 and O8": "2 H at 0.98 to 1.01 Å (106 to 110° apart) and 1 Al at 1.93 to 1.95 Å", "O5": "1 P at 1.53 Å and 2 Mn at 2.15 and 2.20 Å", "O11": "1 P at 1.56 Å, 1 Al at 1.87 Å (P–O–Al 130°) and 1 Mn at 2.27 Å", "O12": "2 H at 0.98 Å (106° apart)", "O13": "1 P at 1.54 Å and 1 Mn at 2.28 Å (P–O–Mn 96°)", "F1 and F2": "2 Al at 1.82 to 1.83 Å (135 to 145° apart)"}, "shortest_distances_of_other_pairs_Å": {"Mn–Mn": 3.33, "Al–Al": 3.37, "Mn–Al": 3.69}, "lowest_mixture_of_other_formulas": [{"formula": "Al3(PO4)2F3·7H2O", "space_group": "P-1", "share_of_atoms": 0.685, "formation_energy_eV_per_atom": -2.016, "structure_is_from": "the Materials Project"}, {"formula": "Mn5(HPO4)2(PO4)2·4H2O", "space_group": "C2/c", "share_of_atoms": 0.144, "formation_energy_eV_per_atom": -1.94, "structure_is_from": "the Materials Project"}, {"formula": "AlPO4·2H2O", "space_group": "P2_1/c", "share_of_atoms": 0.089, "formation_energy_eV_per_atom": -2.042, "structure_is_from": "the Materials Project"}, {"formula": "Mn2(PO4)F", "space_group": "C2/c", "share_of_atoms": 0.059, "formation_energy_eV_per_atom": -2.569, "structure_is_from": "the Materials Project"}, {"formula": "Al(OH)2F", "space_group": "P2_1/c", "share_of_atoms": 0.022, "formation_energy_eV_per_atom": -2.395, "structure_is_from": "our own calculations"}], "energy_above_that_mixture_meV_per_atom": -5}, "notes_on_the_results": {"notes": ["Another state ties with parallel spins, which are shown by convention.", "The lowest orders that were compared lie within 1 meV per magnetic atom of each other, so in this method the crystal would order only below about 10 K, if at all, unless other pairs of spins couple more strongly.", "Through its 6 O, Mn shares edges with 1 Mn and 1 P, and corners with 1 Al and 2 P. Through its 4 O and 2 F, Al1 shares corners with 2 Al (Al–F–Al 145°) and 2 P. Through its 4 O and 2 F, Al2 shares corners with 2 Al (Al–F–Al 135°) and 4 P. Through its 4 O and 2 F, Al3 shares corners with 1 Mn, 2 Al (Al–F–Al 135 to 145°) and 3 P. Through its 4 O, P1 shares corners with 4 Al. Through its 4 O, P2 shares an edge with 1 Mn, and corners with 2 Mn and 2 Al.", "The formation energy is relative to Mn's fitted energy, fcc Al, H₂ molecules, black P (measured enthalpies usually start from red P or else from white P, which lies higher), O₂'s fitted energy and F₂'s fitted energy.", "The relaxed crystal is itself among the listed phases, one from the Materials Project, and the Materials Project or the COD lists a sample in its space group.", "The magnetic order is undecided, since the lowest states are too close to rank with confidence.", "The gap depends on the order: in r²SCAN+U and on the same k-points, another state, with opposed spins and no net moment, has a gap that is 0.21 eV wider.", "Occupations of the d shells' natural orbitals, out of 1 for each spin, with U = 1.7 eV on Mn: Mn, majority 1.00 × 3, 0.99 × 2 and minority 0.08, 0.07, 0.03, 0.02 × 2.", "The band gap is direct, at Γ. Both edges of the gap belong to the majority spin. The valence bands are as high at the zone-boundary point k = (0, 0.5, 0), to within 0.01 eV. Here k is in the reciprocal axes of the conventional cell."]}, "run_times": {"relaxation_and_ground_state": ["The learned potential PET-OMat, first guess at the structure, which DFT may not use (60 atoms): 13 s on 4 vCPUs (Intel Xeon).", "r²SCAN+U single point, 21 runs (spin-polarised): from 10 s (120 atoms, 10 k-points, light settings) to 61 s (120 atoms, 8 k-points, light settings) on 16 vCPUs, summing to 8.5 min.", "r²SCAN+U relaxation, 3 runs (spin-polarised): from 31 s (60 atoms, 16 k-points, 8 steps) to 2.4 min (60 atoms, 72 k-points, 2 steps) on 16 vCPUs, summing to 5.2 min.", "r²SCAN+U single point with band energies, 2 runs (60 atoms, 72 k-points, spin-polarised): 77 s (bands at 14 k-points) and 2.4 min (bands at 85 k-points) on 16 vCPUs (Intel Xeon).", "Together these used 4.7 vCPU-hours."]}}